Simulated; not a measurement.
{"formula": "Mn4CrF10", "space_group": "R-3m", "property": "band gap", "method": {"name": "HSE06, without phonons or spin–orbit coupling", "program": "dft", "known_error": "In our tests on 44 magnetic insulators of 3d metals, HSE06 missed the measured gap, mostly an edge of absorption, by 0.7 eV on average, and was usually too wide."}, "notes": ["Whether the gap is direct is judged in the zone of the magnetic cell, which is twice as large as the crystal's primitive cell and folds its bands.", "Excitations within a partly filled d shell can absorb light far below this gap.", "The remaining notes are on the crystal's structure and ground state.", "r²SCAN+U can choose the wrong magnetic order, or give one to a crystal that really has none."], "caution": "The crystal's structure or ground state is in some doubt; see the notes after the results.", "values": {"band_gap_eV": 2.93, "gap_type": "direct", "least_direct_gap_eV": 2.93, "sizes_of_the_largest_moments_within_atomic_spheres_μB": {"Mn": 4.36, "Cr": 3.25}}, "structure": {"cell": {"a": 3.746, "c": 42.846}, "sites": [["Mn", "6c", 0, 0, 0.2004], ["Mn", "6c", 0, 0, 0.3987], ["Cr", "3a", 0, 0, 0], ["F", "6c", 0, 0, 0.0479], ["F", "6c", 0, 0, 0.1495], ["F", "6c", 0, 0, 0.2514], ["F", "6c", 0, 0, 0.3496], ["F", "6c", 0, 0, 0.4496]], "relaxed_in": "r²SCAN+U (U = 1.7 eV on Mn and 1 eV on Cr)", "starting_structure": "a calculated one from the Alexandria database"}, "ground_state": {"method": "r²SCAN+U", "program": "dft", "energy_above_hull_meV_per_atom": 62, "band_gap_eV": 1.5, "magnetic_order": "antiferromagnetic"}, "notes_on_the_results": {"notes": ["The remaining notes are on the crystal's structure and ground state.", "The lowest calculated mixture of competing phases rests on the fitted energy of Cr, with which that metal's compounds are usually off by 0.1 eV for each of its atoms, and seldom by over 0.3. Alloys and other metal-rich compounds of Cr are left out in r²SCAN+U, and one of them might lower the mixture.", "In its magnetic order, a distortion strains the crystal by up to 0.5% and shifts atoms by up to 0.01 Å, which is averaged out in the structure that is given."]}, "run_times": {"this_property": ["HSE06 single point with band energies (30 atoms, 36 k-points, bands at 3 k-points, spin-polarised): 84 s on 16 vCPUs (AMD EPYC)."]}}